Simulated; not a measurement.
{"formula": "CaCrFeC2", "space_group": "I-4m2", "property": "electric field gradients and quadrupole couplings", "method": {"name": "r²SCAN", "program": "dft", "known_error": "In our tests on 74 crystals, none a known magnet or with a U, 83 quadrupole couplings lay typically 10% from the measured ones, but small ones can be far off, and in four salts with nearly degenerate d orbitals Fe's Mössbauer splittings were mostly 1.6 to 3 times too large."}, "notes": ["The gradients are for atoms at rest. Vzz is the tensor's principal value of largest size. A coupling is the size of eQVzz/h, for the isotope's tabulated quadrupole moment Q (Stone, IAEA, INDC(NDS)-0833, 2021).", "The gradients are those of the magnetic state, whose order, uneven filling of the orbitals or slight distortion can give a site a gradient or an asymmetry that the structure's symmetry forbids. Where it makes a site's atoms differ, the largest is given. An NQR line leaves out the hyperfine field of that order, which would split it.", "The remaining notes are on the crystal's structure and ground state.", "r²SCAN puts the magnetic metals Cr, Fe and Co too low in energy beside many of their compounds, so one that has been made can seem unstable, most of all where that element is among its competing phases.", "r²SCAN can give a metal moments that are too large, or that the real one lacks, and can choose the wrong order."], "caution": "Some of these results are doubtful; see the notes after them.", "values": {"sites": {"Ca": {"Vzz_1e21_V_per_m2": -2.59, "asymmetry": 0.0, "Vzz_axis": "along c", "isotope": "43Ca", "quadrupole_coupling_size_MHz": 2.55, "highest_NQR_line_MHz": 0.547}, "Cr": {"Vzz_1e21_V_per_m2": 7.36, "asymmetry": 0.0, "isotope": "53Cr", "quadrupole_coupling_size_MHz": 26.7, "highest_NQR_line_MHz": 13.3}, "Fe": {"Vzz_1e21_V_per_m2": 3.86, "asymmetry": 0.0}, "C": {"Vzz_1e21_V_per_m2": 1.95, "asymmetry": 0.5}}}, "structure": {"cell": {"a": 3.502, "c": 10.18}, "sites": [["Ca", "2a", 0, 0, 0], ["Cr", "2c", 0, 0.5, 0.25], ["Fe", "2d", 0, 0.5, 0.75], ["C", "4e", 0, 0, 0.3354]], "relaxed_in": "r²SCAN", "starting_structure": "a calculated one from the Alexandria database"}, "ground_state": {"method": "r²SCAN", "program": "dft", "energy_above_hull_meV_per_atom": 130, "magnetic_order": "antiferromagnetic"}, "notes_on_the_results": {"notes": ["At Cr, Fe and C, a coarser mesh of k-points may change the gradient by up to a quarter, or by 0.04 × 10²¹ V/m² where it is small."]}, "run_times": {"this_property": ["r²SCAN single point with electric field gradients, 2 runs (10 atoms, spin-polarised): 71 s (1,568 k-points) and 1.8 min (3,240 k-points) on 16 vCPUs (AMD EPYC)."]}}